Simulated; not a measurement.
{"series": "CH2CCC* → CH2C* + C2*, on the clean faces of conductors", "what_changes": "the face", "about": "These values are gathered from the members' own records, and the series may have further members that aren't given here. A pair of members is compared in the methods that have both. The methods disagree on it if two put it in opposite orders, each by more than any stated margin, and it's otherwise too close to tell if one is within that margin. Signs are counted likewise. A percentage is null where the mean size is within the margin. Agreement between methods doesn't show that they're right.", "quantities": [{"quantity": "the reaction's energy, in eV", "methods_and_checks": ["Plane-wave PAW DFT. rev-vdW-DF2 made the structures and vibrations, from starts that learned potentials proposed, and r²SCAN+rVV10, optB88-vdW and RPBE are single points on those structures. optB88-vdW is close kin to rev-vdW-DF2, so their agreement shows little, and RPBE has no dispersion, so it binds large fragments too weakly. A star marks what is adsorbed. Each fragment is alone in its cell on a clean face, where a film that grows is crowded and rough. Energies are electronic, with no zero-point energy unless they say so. Against 9 binding energies of H, O and small molecules on Ru, Rh and Ir, derived from measurements, the mean absolute error was 0.33 eV (29% of the mean size) in rev-vdW-DF2, 0.49 (43%) in r²SCAN+rVV10, 0.33 (29%) in optB88-vdW and 0.29 (25%) in RPBE. In rev-vdW-DF2, all of them were too strong. RPBE's error is mostly that of NH₃ and two alkanes, which it binds too weakly or not at all. In rev-vdW-DF2, 7 differences between them of over 0.2 eV (0.61 on average) were 25% off, and 100% had the right sign. So rev-vdW-DF2 missed our pass mark (0.2 eV and 25%, with differences under 50% off and 85% right in sign). Trends between faces are barely tested. No measured case had a halogen, a precursor or a large ligand, or was on Mo or a compound."], "members": [{"member": "CoSi(100)", "rev-vdW-DF2": 0.65, "r²SCAN+rVV10": 0.55, "optB88-vdW": 0.63, "RPBE": 0.63}, {"member": "CoSi₂(110)", "rev-vdW-DF2": 0.79, "r²SCAN+rVV10": 0.79, "optB88-vdW": 0.6, "RPBE": 0.72}, {"member": "NiSi(111)", "rev-vdW-DF2": 0.51, "r²SCAN+rVV10": 0.47, "optB88-vdW": 0.49, "RPBE": 0.43}, {"member": "Ru(10-15)", "rev-vdW-DF2": -0.85, "r²SCAN+rVV10": -0.98, "optB88-vdW": -0.74, "RPBE": -0.59}], "agreement": {"margin": 0.05, "all methods but RPBE": {"on_each_member's_sign": {"agree": 4, "disagree": 0}, "on_each_pair's_order": {"agree": 5, "disagree": 0, "too_close_to_tell": 1}}, "all methods": {"on_each_member's_sign": {"agree": 4, "disagree": 0}, "on_each_pair's_order": {"agree": 5, "disagree": 0, "too_close_to_tell": 1}}, "r²SCAN+rVV10 against rev-vdW-DF2": {"on_each_member's_sign": {"agree": 4, "disagree": 0}, "on_each_pair's_order": {"agree": 6, "disagree": 0}, "mean_difference": -0.0675, "mean_absolute_difference_as_percent_of_the_mean_size": 9.6, "mean_absolute_difference_in_changes_between_members_as_percent_of_their_mean_size": 8.9}, "optB88-vdW against rev-vdW-DF2": {"on_each_member's_sign": {"agree": 4, "disagree": 0}, "on_each_pair's_order": {"agree": 5, "disagree": 0, "too_close_to_tell": 1}, "mean_difference": -0.03, "mean_absolute_difference_as_percent_of_the_mean_size": 12.1, "mean_absolute_difference_in_changes_between_members_as_percent_of_their_mean_size": 17.8}, "RPBE against rev-vdW-DF2": {"on_each_member's_sign": {"agree": 4, "disagree": 0}, "on_each_pair's_order": {"agree": 6, "disagree": 0}, "mean_difference": 0.0225, "mean_absolute_difference_as_percent_of_the_mean_size": 15.4, "mean_absolute_difference_in_changes_between_members_as_percent_of_their_mean_size": 21.1}}}, {"quantity": "the barrier, as the rise from the reactants to the highest of them, the top and the products, in eV", "methods_and_checks": ["Plane-wave PAW DFT. rev-vdW-DF2 made the structures and vibrations, from starts that learned potentials proposed, and r²SCAN+rVV10, optB88-vdW and RPBE are single points on those structures. optB88-vdW is close kin to rev-vdW-DF2, so their agreement shows little, and RPBE has no dispersion, so it binds large fragments too weakly. A star marks what is adsorbed. Each fragment is alone in its cell on a clean face, where a film that grows is crowded and rough. Energies are electronic, with no zero-point energy unless they say so. Against 15 barriers of small molecules on Ru, Rh, Ir and NiAl, derived from measurements (three are those of functionals that match molecular beams, one of them RPBE), the mean absolute error was 0.41 eV (46% of the mean size) in rev-vdW-DF2, 0.50 (55%) in r²SCAN+rVV10, 0.35 (39%) in optB88-vdW and 0.16 (18%) in RPBE. On average rev-vdW-DF2 put the 7 from the gas 0.56 eV (77%) too low, the 5 splittings on the surface 0.29 eV (31%) too low and the 3 recombinations 0.28 eV (22%) too high. In rev-vdW-DF2, 29 differences between them of over 0.2 eV (0.87 on average) were 58% off, and 86% had the right sign. So rev-vdW-DF2 missed our pass mark (0.2 eV and 25%, with differences under 50% off and 85% right in sign). RPBE met it. Trends between faces are barely tested. No measured case had a halogen, a precursor or a large ligand, or was on Mo or a silicide."], "members": [{"member": "CoSi(100)", "rev-vdW-DF2": 1.21, "r²SCAN+rVV10": 1.18, "optB88-vdW": 1.23, "RPBE": 1.29}, {"member": "CoSi₂(110)", "rev-vdW-DF2": 1.68, "r²SCAN+rVV10": 1.7, "optB88-vdW": 1.6, "RPBE": 1.64}, {"member": "NiSi(111)", "note": "The top moves an atom of the slab by 0.8 Å, so it doesn't simply lie on the face as that was cut. ", "rev-vdW-DF2": 2.04, "r²SCAN+rVV10": 2.25, "optB88-vdW": 1.97, "RPBE": 1.79}, {"member": "Ru(10-15)", "rev-vdW-DF2": 0.93, "r²SCAN+rVV10": 0.96, "optB88-vdW": 1.05, "RPBE": 1.21}], "agreement": {"margin": 0.05, "all methods but RPBE": {"on_each_member's_sign": {"agree": 4, "disagree": 0}, "on_each_pair's_order": {"agree": 6, "disagree": 0}}, "all methods": {"on_each_member's_sign": {"agree": 4, "disagree": 0}, "on_each_pair's_order": {"agree": 6, "disagree": 0}}, "r²SCAN+rVV10 against rev-vdW-DF2": {"on_each_member's_sign": {"agree": 4, "disagree": 0}, "on_each_pair's_order": {"agree": 6, "disagree": 0}, "mean_difference": 0.0575, "mean_absolute_difference_as_percent_of_the_mean_size": 4.9, "mean_absolute_difference_in_changes_between_members_as_percent_of_their_mean_size": 19.2}, "optB88-vdW against rev-vdW-DF2": {"on_each_member's_sign": {"agree": 4, "disagree": 0}, "on_each_pair's_order": {"agree": 6, "disagree": 0}, "mean_difference": -0.0025, "mean_absolute_difference_as_percent_of_the_mean_size": 4.9, "mean_absolute_difference_in_changes_between_members_as_percent_of_their_mean_size": 18.2}, "RPBE against rev-vdW-DF2": {"on_each_member's_sign": {"agree": 4, "disagree": 0}, "on_each_pair's_order": {"agree": 6, "disagree": 0}, "mean_difference": 0.0175, "mean_absolute_difference_as_percent_of_the_mean_size": 11.1, "mean_absolute_difference_in_changes_between_members_as_percent_of_their_mean_size": 45.0}}}]}